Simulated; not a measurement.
{"formula": "Mg3CoRh2Sn3", "space_group": "P-62m", "property": "optical response and colour of a metal", "method": {"name": "r²SCAN", "program": "dft", "known_error": "In our tests on 21 metals, its reflectance near 633 nm missed the measured one by 4 percentage points in the median, but by 19 to 28 in copper, TiN and AuAl₂, and in an earlier test by 38 in VN."}, "notes": ["The spectrum is that of independent particles, without local fields or spin–orbit coupling. The free electrons' damping isn't calculated, but taken as 0.1 eV. The transitions between bands are smeared by 0.1 eV, and their lifetimes, which would smooth peaks and dips, are left out.", "A reflectance is a flat surface's at normal incidence, and the colour is that of its mirror reflection in daylight. They and ε are means over polarisations. The film is free-standing and has that mean ε, and the sunlight is AM1.5G. The sphere is far smaller than the wavelength, and a value for a range is a mean over photon energy. The dip is the lowest clear local minimum from 390 to 750 nm, and its place is only rough.", "These are the figures of the magnetic order that is given, and can change much with that order. The plasma energy and colour can be far off if the moments are false.", "The lowest plasmon is taken as the first energy at which ε₁ rises through zero with an ε₂ under 2, or under 5 if that zero is sharp. The strongest peak of energy loss can lie far higher. Over 8 eV ε₁ often grazes zero, so the plasmon can be many eV wide, and another zero could have counted. Its energy hasn't been tested against measurement.", "The remaining notes are on the crystal's structure and ground state.", "r²SCAN puts the magnetic metals Cr, Fe and Co too low in energy beside many of their compounds, so one that has been made can seem unstable, most of all where that element is among its competing phases.", "r²SCAN can give a metal moments that are too large, or that the real one lacks, and can choose the wrong order."], "caution": "The crystal's structure or ground state is in some doubt; see the notes after the results.", "structure": {"cell": {"a": 7.45, "c": 3.271}, "sites": [["Mg", "3f", 0.3886, 0, 0], ["Co", "1a", 0, 0, 0], ["Rh", "2d", "1/3", "2/3", 0.5], ["Sn", "3g", 0.7243, 0, 0.5]], "relaxed_in": "r²SCAN", "starting_structure": "a calculated one from the Alexandria database"}, "values": {"unscreened_plasma_energy_of_free_electrons_eV": 3.96, "least_unscreened_plasma_energy_over_polarisations_eV": 3.9, "polarisation_of_plasmon_and_onset": "none, as they are those of the mean ε", "lowest_plasmon_eV": 15.79, "interband_onset_eV": null, "reflectance_percent": {"450 nm": 42, "550 nm": 47, "633 nm": 59, "650 nm": 60}, "permittivity_at_633_nm": {"ε1": -5.5, "ε2": 15}, "dip_in_reflectance": {"wavelength_nm": 430, "reflectance_percent": 42}, "interband_ε2": {"0.5 eV": 82, "0.75 eV": 50, "1 eV": 32, "1.25 eV": 32, "1.5 eV": 27, "2 eV": 14, "3 eV": 13, "5 eV": 8.5}, "plasmonic_quality_−ε1/ε2_at_633_nm": 0.36, "colour_CIELAB": {"L*": 75, "a*": 7, "b*": 7, "C*": 10}, "sunlight_absorbed_by_an_opaque_piece_percent": 41, "daylight_through_a_10_nm_film_percent": 34, "width_of_hyperbolic_range_eV": 0.0, "absorption_of_a_small_sphere_in_water_um2_per_um3": {"400 to 700 nm": 18, "700 to 1350 nm": 4.8}, "mean_interband_ε2_from_800_to_2500_nm": 41}, "ground_state": {"method": "r²SCAN", "program": "dft", "energy_above_hull_meV_per_atom": 72, "magnetic_order": "ferromagnetic", "kind_of_order_is_decided_in_this_method": false}, "notes_on_the_results": {"notes": ["The free electrons' plasma energy is 3.96 eV (3.9 across c and 4.1 along c). The mean ε₁ first rises through zero at 2.37 eV, but with an ε₂ of 12 that is too damped to count as a plasmon. The lowest zero that is sharp, or has little loss, is the plasmon at 15.79 eV.", "Up to 8 eV, the mean ε₂ of the transitions between bands has a local peak of 15 at 3.3 eV. It is already over 1 at 0.3 eV, the lowest energy that is looked at, so no onset is given. A clear window, in which it stays under 1 just above the plasmon, is looked for only where the plasmon lies under 5 eV.", "At 633 nm, depending on the polarisation, it reflects 61% across c and 56% along c, a contrast of 4 points by the unrounded values.", "The absorption of a small sphere of it in water has no strong, clear peak between 0.5 and 5 eV, but rises to 60 μm² per μm³ by 5 eV. The sphere's plasmon needs ε₁ near −3.5 and a small ε₂.", "From 0.92 eV to 1.53 eV, ε₁ is negative for one polarisation and positive for another, and that is the widest of several such stretches. But to count as hyperbolic it has to be larger in size than ε₂ in both, and no such range is 0.05 eV wide. Within that stretch it comes nearest at 1.25 eV, where ε is −13 + 35i across c and 11 + 29i along c.", "The remaining notes are on the crystal's structure and ground state.", "The magnetic order is undecided, since the lowest states are too close to rank with confidence."]}, "run_times": {"this_property": ["r²SCAN single point with independent-particle optics (9 atoms, 720 k-points, 126 bands, k·p interpolation between the k-points, spin-polarised): 3.7 min on 4 vCPUs (AMD EPYC)."]}}